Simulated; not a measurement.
{"formula": "ZnS", "space_group": "P3m1", "property": "a calculation that gave no result", "of": {"calculation": "a search for hops in a learned potential", "settings": {"ion": "S", "by": "vacancy"}}, "method": {"name": "a search for hops in a learned potential, for the crystal as relaxed in r²SCAN", "program": "UPET 0.3.1, and the DFT code"}, "notes": ["The remaining notes are on the crystal's structure and ground state.", "The gap in r²SCAN is typically 20 to 30% too narrow, by our tests."], "structure": {"cell": {"a": 3.81, "c": 56.043}, "sites": [["Zn", "1a", 0, 0, 0], ["Zn", "1a", 0, 0, 0.1112], ["Zn", "1a", 0, 0, 0.2778], ["Zn", "1a", 0, 0, 0.389], ["Zn", "1a", 0, 0, 0.5555], ["Zn", "1a", 0, 0, 0.7778], ["Zn", "1b", "1/3", "2/3", 0.0556], ["Zn", "1b", "1/3", "2/3", 0.2222], ["Zn", "1b", "1/3", "2/3", 0.4445], ["Zn", "1b", "1/3", "2/3", 0.611], ["Zn", "1b", "1/3", "2/3", 0.7223], ["Zn", "1b", "1/3", "2/3", 0.8889], ["Zn", "1c", "2/3", "1/3", 0.1667], ["Zn", "1c", "2/3", "1/3", 0.3334], ["Zn", "1c", "2/3", "1/3", 0.5], ["Zn", "1c", "2/3", "1/3", 0.6667], ["Zn", "1c", "2/3", "1/3", 0.8333], ["Zn", "1c", "2/3", "1/3", 0.9445], ["S", "1a", 0, 0, 0.0696], ["S", "1a", 0, 0, 0.2361], ["S", "1a", 0, 0, 0.3473], ["S", "1a", 0, 0, 0.5139], ["S", "1a", 0, 0, 0.7361], ["S", "1a", 0, 0, 0.9584], ["S", "1b", "1/3", "2/3", 0.0139], ["S", "1b", "1/3", "2/3", 0.1806], ["S", "1b", "1/3", "2/3", 0.4029], ["S", "1b", "1/3", "2/3", 0.5694], ["S", "1b", "1/3", "2/3", 0.6806], ["S", "1b", "1/3", "2/3", 0.8472], ["S", "1c", "2/3", "1/3", 0.1251], ["S", "1c", "2/3", "1/3", 0.2917], ["S", "1c", "2/3", "1/3", 0.4584], ["S", "1c", "2/3", "1/3", 0.6249], ["S", "1c", "2/3", "1/3", 0.7917], ["S", "1c", "2/3", "1/3", 0.9029]], "relaxed_in": "r²SCAN", "starting_structure": "a calculated one from the Materials Project"}, "ground_state": {"method": "r²SCAN", "program": "dft", "energy_above_hull_meV_per_atom": 0, "magnetic_order": "none"}, "notes_on_the_results": {"notes": ["No barrier is given for S by vacancies, since the search in the learned potential failed to reach the saddle of a hop that may decide the barrier, and a second search, in PET-OMat, gave no sound path either. So DFT had no sound path to calculate. The search ran in the learned potential PET-MAD, in a supercell of 144 atoms that repeats every 7.6 Å, with the crystal's lattice held. The vacancy and its saddles were then relaxed again in a cell of 288 atoms (7.6 Å), whose energies are given. The potential has no notion of charge. The vacancy is lowest at S14. It is as low at S12, 0.01 eV higher at S2, 0.01 eV higher at S16 and 0.01 eV higher at S13. Energies are counted from the vacancy's lowest form. The vacancy's lowest hops are one from S14 to S14, of 3.81 Å along a, with its saddle at 1.82 eV; one from S16 to S16, of 3.81 Å along a, at 2.05 eV in the smaller cell; one from S12 to S12, of 3.81 Å along a, at 2.06 eV; one from S18 to S18, of 3.81 Å along a, at 2.16 eV in the smaller cell; one from S11 to S11, of 3.81 Å along a, at 2.19 eV in the smaller cell. A saddle that is given only for the smaller cell couldn't be followed into the larger. Of 36 candidate hops, 17 were followed to a saddle. As the potential relaxes them, without DFT, the hops that it followed to a saddle cross the crystal in the ab plane at 1.82 eV, which is at best an upper limit. That figure doesn't count as a value. Halfway along, and roughly relaxed by the potential in the smaller cell, one hop whose saddle wasn't reached lies at 1.44 eV. The search broke down there, so that is no result. Its band had its highest image at 2.05 eV when given up, which is no result either. The search was then repeated with PET-OMat as the potential. As the potential relaxes them, without DFT, the hops that it followed to a saddle cross the crystal in the ab plane at 1.52 eV, which is at best an upper limit. That figure doesn't count as a value. Halfway along, and roughly relaxed by the potential in the smaller cell, one hop whose saddle wasn't reached lies at 1.79 eV. The search broke down there, so that is no result. Every barrier, place, length and energy here, but the perfect crystal's, comes from structures that the learned potential relaxed and DFT didn't. Fixed settings of the search for hops, unless a run says otherwise: BFGS relaxes the defect's forms to 0.015 eV/Å or for 150 steps, whichever comes first. Each hop is first relaxed halfway along, in up to 5 of the roomiest ways past the atoms in between. Only hops that may bear on a barrier, and a few more, get a band, by one of those ways. Another way gets one only if its middle lies below that band's top, so a lower way can be missed. A band starts with 5 to 9 images between its ends, and has springs of 1 eV/Å² and the improved tangent. FIRE moves it to 0.3 eV/Å or for 25 steps, and then, with its top image climbing and looser limits for the others, to 0.04 eV/Å or for 80 steps. A band that passes a resting place is split there. A top image that hasn't settled is then moved on its own, by BFGS. A hop is given up if its ends relax to other places, if over 0.12 eV/Å is left on its top image, or if an atom jumps over 2.2 Å between images. In a larger cell BFGS relaxes each form and saddle to 0.01 eV/Å or for 110 steps, with a saddle kept from moving along its unstable mode, or along its band if none is found. It counts as lost there if its fastest atom's distance to one of its 4 nearest neighbours changes by over 0.3 Å. Any band still running 120 minutes into the search is stopped, and so is any relaxation at 180 minutes. Fixed settings of the denser bands in PET-MAD: up to 12 hops that still have no saddle, and may decide the easiest path or the barrier that was asked for, get such bands from two starts, and keep the lower. Those have 7 to 35 images between their ends, whatever number the run has set, and springs of 5 eV/Å². FIRE moves them whole for up to 250 steps, and only then do their top images climb, by BFGS. They are given up 220 minutes into the search, and in this potential the search's other two limits on time are 180 minutes longer than usual. Within one search, any second potential only recalculates the energies, with no atom moved, and its figures aren't given here."]}, "run_times": {"this_calculation": ["The learned potential PET-MAD, relaxations and nudged elastic bands for a vacancy's hops, then single points of the smaller cell in PET-OMat (143 atoms, at least 17 paths, minima and saddles relaxed again with 287 atoms): 4.2 h on 16 vCPUs (Intel Xeon).", "The learned potential PET-OMat, relaxations and nudged elastic bands for a vacancy's hops, then single points of the smaller cell in PET-MAD (143 atoms, at least 17 paths, minima and saddles relaxed again with 287 atoms): 4.2 h on 16 vCPUs (AMD EPYC).", "Together these used 135 vCPU-hours."]}}